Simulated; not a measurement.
{"formula": "V2MoCr8", "space_group": "C2/m", "property": "electric field gradients and quadrupole couplings", "method": {"name": "r²SCAN", "program": "dft", "known_error": "In our tests on 74 crystals, none a known magnet or with a U, 83 quadrupole couplings lay typically 10% from the measured ones, but small ones can be far off, and in four salts with nearly degenerate d orbitals Fe's Mössbauer splittings were mostly 1.6 to 3 times too large."}, "notes": ["The gradients are for atoms at rest. Vzz is the tensor's principal value of largest size. A coupling is the size of eQVzz/h, for the isotope's tabulated quadrupole moment Q (Stone, IAEA, INDC(NDS)-0833, 2021). A site's number counts its element's sites in the structure's order.", "The gradients are those of the magnetic state, whose order, uneven filling of the orbitals or slight distortion can give a site a gradient or an asymmetry that the structure's symmetry forbids. Where it makes a site's atoms differ, the largest is given. An NQR line leaves out the hyperfine field of that order, which would split it.", "The remaining notes are on the crystal's structure and ground state.", "r²SCAN puts the magnetic metals Cr, Fe and Co too low in energy beside many of their compounds, so one that has been made can seem unstable, most of all where that element is among its competing phases.", "r²SCAN can give a metal moments that are too large, or that the real one lacks, and can choose the wrong order."], "caution": "Some of these results are doubtful; see the notes after them.", "structure": {"cell": {"a": 15.218, "b": 2.956, "c": 6.694, "beta": 105.47}, "sites": [["V", "4i", 0.2726, 0, 0.362], ["Mo", "2a", 0, 0, 0], ["Cr", "4i", 0.0909, 0, 0.4574], ["Cr", "4i", 0.1828, 0, 0.9088], ["Cr", "4i", 0.3635, 0, 0.819], ["Cr", "4i", 0.455, 0, 0.2749]], "relaxed_in": "r²SCAN", "starting_structure": "a calculated one from the Alexandria database"}, "values": {"sites": {"V": {"Vzz_1e21_V_per_m2": -0.09, "asymmetry": 0.19, "Vzz_axis": "at 40° to its shortest bond (to Cr)", "isotope": "51V", "quadrupole_coupling_size_MHz": 0.118, "highest_NQR_line_MHz": 0.025}, "Mo": {"Vzz_1e21_V_per_m2": 0.57, "asymmetry": 0.4, "isotope": "95Mo", "quadrupole_coupling_size_MHz": 0.303, "highest_NQR_line_MHz": 0.088}, "Cr1": {"Vzz_1e21_V_per_m2": 0.62, "asymmetry": 0.44, "isotope": "53Cr", "quadrupole_coupling_size_MHz": 2.24, "highest_NQR_line_MHz": 1.16}, "Cr2": {"Vzz_1e21_V_per_m2": 0.6, "asymmetry": 0.16, "isotope": "53Cr", "quadrupole_coupling_size_MHz": 2.18, "highest_NQR_line_MHz": 1.1}, "Cr3": {"Vzz_1e21_V_per_m2": -0.33, "asymmetry": 0.05, "isotope": "53Cr", "quadrupole_coupling_size_MHz": 1.18, "highest_NQR_line_MHz": 0.593}, "Cr4": {"Vzz_1e21_V_per_m2": -0.45, "asymmetry": 0.2, "isotope": "53Cr", "quadrupole_coupling_size_MHz": 1.63, "highest_NQR_line_MHz": 0.821}}}, "ground_state": {"method": "r²SCAN", "program": "dft", "energy_above_hull_meV_per_atom": 86, "magnetic_order": "antiferromagnetic"}, "notes_on_the_results": {"notes": ["At V, a coarser mesh of k-points changes the gradient by 20%.", "By Löwdin's projections, V's d orbitals hold 3.96 electrons, and dxy + dx²−y² − (dxz + dyz)/2 − dz² is −0.02, with z along the axis of Vzz. These counts move charge from anions to cations, so they compare only between sites with like neighbours, and to about 0.03 electron. A positive imbalance makes Vzz more positive, but uneven p orbitals, which aren't counted, often outweigh it.", "At Mo, Cr1, Cr2, Cr3 and Cr4, a coarser mesh of k-points may change the gradient by up to a quarter, or by 0.04 × 10²¹ V/m² where it is small."]}, "run_times": {"this_property": ["r²SCAN single point with electric field gradients, 2 runs (22 atoms, spin-polarised): 1.9 min (324 k-points) and 4.5 min (720 k-points) on 16 vCPUs (AMD EPYC).", "r²SCAN single point (22 atoms, 324 k-points, spin-polarised): 2.1 min on 16 vCPUs (AMD EPYC).", "Together these used 2.3 vCPU-hours."]}}